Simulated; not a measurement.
{"formula": "VNi4Cu3", "space_group": "I4/mmm", "property": "Bader charges", "method": {"name": "r²SCAN, with Bader's analysis of the density", "program": "our DFT code", "known_error": "In our tests on over 100 crystals, our DFT code's and VASP's mean charges of an element differed by 0.01 e in the median, and by about 0.3 e at most, in perchlorates, where our DFT code's match a calculation with all the electrons."}, "notes": ["Sites are numbered by element in the order of the structure's list, and are given only where an element's atoms differ by 0.05 e or more.", "A Bader charge is not an oxidation state: in a salt it's usually smaller, and in an alloy it also counts how the atoms share the space.", "Our own script averages the atoms' charges, and gives any maximum of the density on a bond between two like atoms of a non-metal or metalloid to those atoms.", "Electrons between the atoms, as in an electride, count as an atom's unless the density has a maximum there."], "values": {"mean_charges_e": {"V": 1.15, "Ni": -0.24, "Cu": -0.07}, "charges_of_unlike_sites_e": {"Cu1": -0.22, "Cu2": 0.01}, "mean_basin_volumes_Å3": {"V": 9.1, "Ni": 11.5, "Cu": 11.1}}, "structure": {"cell": {"a": 3.601, "c": 13.634}, "sites": [["V", "2a", 0, 0, 0], ["Ni", "8g", 0, 0.5, 0.1218], ["Cu", "2b", 0, 0, 0.5], ["Cu", "4e", 0, 0, 0.2523]], "relaxed_in": "r²SCAN", "starting_structure": "a calculated one from the Alexandria database"}, "ground_state": {"method": "r²SCAN", "program": "our DFT code", "energy_above_hull_meV_per_atom": 75, "magnetic_order": "none"}, "run_times": {"this_property": ["Our DFT code, r²SCAN single point with Bader charges (8 atoms, 1,125 k-points): 34 s on 4 vCPUs (AMD EPYC)."]}}